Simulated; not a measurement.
{"formula": "BiCoSnO5", "space_group": "C2/c", "property": "magnetic ground state among collinear orders", "method": {"name": "r²SCAN+U (U = 2.3 eV on Co)", "program": "dft", "known_error": "On oxides and halides with a U in our tests, it told rightly whether a magnet has a net moment or is an antiferromagnet in 158 of 184, missed measured ordered moments by 0.3 μB on average, and gave an order to 10 of 11 that really have none. Its competing phases and elements may have used one too. Put on one zero, their energies agreed within 0.13 meV per atom in nine of ten, but about one magnetic run in fifty ended in another state."}, "notes": ["The moments are spins alone, and a site's is that within a sphere whose radius is about 0.4 of its atom's shortest bond.", "A label such as O2 counts that element's sites, in the structure's order.", "The values with spin–orbit coupling rest on a further run, with no atom moved and the spins started along c. All the others leave it out.", "In our tests on oxides, the gap in r²SCAN with a U missed measured ones by 0.5 eV on average, and was about as often too wide as too narrow."], "caution": "Some of these results are doubtful; see the notes after them.", "values": {"magnetic_order": "antiferromagnetic", "kind_of_order_is_decided_in_this_method": true, "net_moment_μB_per_formula_unit": 0.0, "site_moments_μB": {"Co": [2.83, -2.83], "O2": [0.14, -0.14], "O3": [0.2, -0.2]}, "with_spin_orbit": {"sizes_of_spin_moments_μB": {"Co": 2.83, "O": {"from": 0.01, "to": 0.2}}}, "without_it_on_the_same_k_points": {"sizes_of_spin_moments_μB": {"Co": 2.83, "O": {"from": 0.01, "to": 0.2}}}, "list_of_orders": [{"order": "the ground state's order (spins opposed in half of the Co–Co pairs at 4.14 Å and half at 4.94 Å)", "energy_meV_per_magnetic_atom": -8.0}, {"order": "spins opposed in none of the Co–Co pairs at 4.14 Å and all at 4.94 Å", "energy_meV_per_magnetic_atom": -8.0}, {"order": "spins opposed in half of the Co–Co pairs at 4.14 Å and all at 4.94 Å", "energy_meV_per_magnetic_atom": -7.8}, {"order": "spins opposed in all of the Co–Co pairs at 4.14 Å and none at 4.94 Å", "energy_meV_per_magnetic_atom": -7.6}, {"order": "parallel spins", "energy_meV_per_magnetic_atom": 0}]}, "structure": {"cell": {"a": 6.702, "b": 9.389, "c": 7.379, "beta": 113.16}, "sites": [["Bi", "4e", 0, 0.3247, 0.25], ["Co", "4e", 0, 0.6745, 0.25], ["Sn", "4a", 0, 0, 0], ["O", "4e", 0, 0.0862, 0.25], ["O", "8f", 0.1069, 0.2059, 0.6051], ["O", "8f", 0.1794, 0.4519, 0.931]], "relaxed_in": "r²SCAN+U (U = 2.3 eV on Co)", "starting_structure": "a calculated one from the Alexandria database"}, "ground_state": {"method": "r²SCAN+U", "program": "dft", "energy_above_hull_meV_per_atom": 133}, "notes_on_the_results": {"notes": ["By their coarse meshes of k-points, the list's energies can be several meV off.", "Spins are opposed in half of the Co–Co pairs at 4.14 Å and in half at 4.94 Å.", "This is the lowest state found from 11 collinear starts. The list's distances and energies, per Co, are from rougher runs with fewer k-points, on the structure relaxed from parallel spins. With the full k-points, and relaxed only where that promised a gain, this state lies 8.0 meV per Co below parallel spins. Relaxing this order promised next to no gain, so its structure is the one to which the parallel start relaxed. The list leaves out further states, from −7.0 up.", "The electrons with a U may settle in several states, and this is the lowest that a search found in this cell."]}}